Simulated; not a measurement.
{"formula": "C7H10N2O5", "space_group": "P2_1", "property": "band gap", "method": {"name": "HSE06, without phonons or spin–orbit coupling, but for the values that name the coupling", "program": "dft", "known_error": "In our tests on crystals of molecules or rare-gas atoms, HSE06's gap was 2 to 4.6 eV narrower than our G₀W₀'s and 3.8 narrower than one measured band gap, though 0.3 above one edge of absorption."}, "notes": ["HSE06's band edges were sought on its k-mesh, at points where the ground state's bands lie at or near their edges, and where its own levels pointed to a narrower gap. So a place that symmetry doesn't fix is usually taken from those bands, and is only rough.", "Coordinates of k are in the reciprocal axes of the conventional cell."], "structure": {"cell": {"a": 6.79, "b": 6.375, "c": 9.098, "beta": 100.21}, "sites": [["C", "2a", 0.1717, 0, 0.3192], ["C", "2a", 0.1845, 0.8599, 0.4571], ["C", "2a", 0.2082, 0.8823, 0.1797], ["C", "2a", 0.2378, 0.0385, 0.064], ["C", "2a", 0.2507, 0.0224, 0.9098], ["C", "2a", 0.2737, 0.244, 0.0939], ["C", "2a", 0.2883, 0.346, 0.2412], ["H", "2a", 0.0231, 0.0718, 0.297], ["H", "2a", 0.0802, 0.7804, 0.1424], ["H", "2a", 0.1522, 0.4306, 0.2538], ["H", "2a", 0.2223, 0.5193, 0.5602], ["H", "2a", 0.2496, 0.8747, 0.7229], ["H", "2a", 0.2991, 0.3465, 0.6867], ["H", "2a", 0.3139, 0.2411, 0.4589], ["H", "2a", 0.3411, 0.7827, 0.2064], ["H", "2a", 0.415, 0.4527, 0.2657], ["H", "2a", 0.4617, 0.109, 0.3628], ["O", "2a", 0.0816, 0.6966, 0.4433], ["O", "2a", 0.2265, 0.8486, 0.8305], ["O", "2a", 0.2987, 0.9226, 0.5737], ["O", "2a", 0.3049, 0.3508, 0.9737], ["O", "2a", 0.3357, 0.4283, 0.6031], ["N", "2a", 0.2896, 0.2067, 0.854], ["N", "2a", 0.3192, 0.1752, 0.3542]], "relaxed_in": "r²SCAN+rVV10", "starting_structure": "a measured one from the Crystallography Open Database"}, "values": {"band_gap_eV": 5.79, "gap_type": "indirect", "valence_top_at": "Γ", "conduction_bottom_at": "near k = (0.5, 0.2, −0.5)", "least_direct_gap_eV": 5.91, "least_direct_gap_at": "near k = (0.13, 0, 0.2)", "band_gap_with_spin_orbit_eV": 5.79}, "ground_state": {"method": "r²SCAN+rVV10", "program": "dft", "energy_above_hull_meV_per_atom": 235, "band_gap_eV": 4.75, "magnetic_order": "none"}, "notes_on_the_results": {"notes": ["Spin–orbit coupling doesn't change the gap in r²SCAN on this structure, and so is taken not to change HSE06's."]}, "run_times": {"this_property": ["HSE06 single point with band energies (48 atoms, 18 k-points, bands at 10 k-points): 46 s on 16 vCPUs (Intel Xeon).", "r²SCAN single point (48 atoms, 24 k-points): 26 s on 4 vCPUs (Intel Xeon).", "r²SCAN single point (48 atoms, 96 k-points): 12 s on 16 vCPUs (AMD EPYC).", "r²SCAN single point with band energies, 2 runs (48 atoms, 24 k-points): 10 s (bands at 46 k-points) and 16 s (bands at 85 k-points) on 16 vCPUs (AMD EPYC).", "r²SCAN+SOC single point with band energies (48 atoms, 24 k-points, with a search for the band edges over many further k-points): 59 s on 16 vCPUs (AMD EPYC).", "Together these used 40 vCPU-minutes.", "Of these, the runs added for a study of the band edges with spin–orbit coupling (methods run: r²SCAN, r²SCAN+SOC) used 28 vCPU-minutes.", "A calculation may also rest on runs that weren't added for it."]}}